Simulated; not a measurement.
{"formula": "CaAg3Al", "space_group": "P6_3/mmc", "property": "electric field gradients and quadrupole couplings", "method": {"name": "r²SCAN", "program": "dft", "known_error": "In our tests on 74 crystals, 83 quadrupole couplings of various elements lay typically 10% from the measured ones, and within 25% four times in five, though small ones can be far off."}, "notes": ["The gradients are for atoms at rest. Vzz is the tensor's principal value of largest size. A coupling is the size of eQVzz/h, for the isotope's tabulated quadrupole moment Q (Stone, IAEA, INDC(NDS)-0833, 2021)."], "caution": "Some of these results are doubtful; see the notes after them.", "values": {"sites": {"Ca": {"Vzz_1e21_V_per_m2": -2.03, "asymmetry": 0.0, "isotope": "43Ca", "quadrupole_coupling_size_MHz": 2.01, "highest_NQR_line_MHz": 0.43}, "Ag": {"Vzz_1e21_V_per_m2": -10.2, "asymmetry": 0.09}, "Al": {"Vzz_1e21_V_per_m2": 0.3, "asymmetry": 0.0, "Vzz_axis": "along c (towards a neighbouring Al)", "isotope": "27Al", "quadrupole_coupling_size_MHz": 1.07, "highest_NQR_line_MHz": 0.322}}}, "structure": {"cell": {"a": 6.62, "c": 5.524}, "sites": [["Ca", "2c", "1/3", "2/3", 0.25], ["Ag", "6h", 0.8062, 0.6124, 0.25], ["Al", "2a", 0, 0, 0]], "relaxed_in": "r²SCAN", "starting_structure": "a calculated one from the Alexandria database"}, "ground_state": {"method": "r²SCAN", "program": "dft", "energy_above_hull_meV_per_atom": 91, "magnetic_order": "none"}, "notes_on_the_results": {"notes": ["At Al, a coarser mesh of k-points changes the gradient by 22%.", "By Löwdin's projections, Al's p orbital along the axis of Vzz holds 0.80 electrons, and the two across it 1.01 each on average. These counts move charge from anions to cations, so they compare only between sites with like neighbours, and to about 0.03 electron. In our tests such counts followed large changes of a gradient, but not always those of about 10%.", "At Ca and Ag, a coarser mesh of k-points may change the gradient by up to a quarter, or by 0.04 × 10²¹ V/m² where it is small."]}, "run_times": {"this_property": ["r²SCAN single point with electric field gradients (10 atoms, 2,205 k-points): 14 s on 16 vCPUs (Intel Xeon).", "r²SCAN single point with electric field gradients (10 atoms, 1,200 k-points): 34 s on 4 vCPUs (Intel Xeon).", "r²SCAN single point (10 atoms, 576 k-points): 32 s on 4 vCPUs (Intel Xeon).", "Together these used 8.1 vCPU-minutes."]}}